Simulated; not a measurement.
{"formula": "GeSe", "space_group": "Pnma", "property": "the electronic and static permittivities, Born charges and optical vibrations at Γ", "method": {"name": "the dielectric response, starting from the crystal as relaxed in HSE06+D3", "program": "our DFT code", "run_in": "HSE06+D3", "by_quantity": ["birefringence: HSE06+D3, of the electrons alone, at long wavelengths; in size", "refractive index: HSE06+D3, of the electrons alone, at long wavelengths"], "in_general": "Perturbation theory gives the electronic permittivity and, except in most magnets, the Born charges. Where it can't take the ground state's functional, another stands in. Harmonic vibrations give the ions' part. Against measurements, r²SCAN's electronic permittivity was typically 5% off (HSE06's 2%), at worst 31% high or 66% low, and the top frequency 3%. Across 120 crystals, r²SCAN's static permittivity was typically 4% off below 20, and 21% above. Our DFT code gives the electrons' response and force constants. A repeat uses VASP. Our own scripts take slopes where runs give only forces or Berry phases, impose symmetry and sum rules, find the modes, and apply Gonze and Lee's formulas.", "caveats": ["Our DFT code calculated the response to a field and the vibrations at Γ by perturbation theory in HSE06+D3, for the relaxed crystal. The force constants come from a coarser k-mesh than usual, and are corrected by the change that r²SCAN shows between the two. The field's k-mesh was a little too coarse. So the response is corrected by two thirds of the change that r²SCAN shows from that mesh to a converged one, since HSE06's electronic permittivity changed by about that share in our tests."]}, "caution": "Some of these results are doubtful; see the notes after them.", "values": {"electronic_permittivity": 12.88, "static_permittivity": 20.5, "refractive_index": 3.589, "birefringence": 0.163, "lowest_optical_vibration_at_Γ_in_cm⁻¹": 38, "highest_vibration_at_Γ_without_the_longitudinal_shift_in_cm⁻¹": 239, "highest_vibration_at_Γ_with_the_longitudinal_shift_in_cm⁻¹": 239}, "structure": {"cell": {"a": 10.845, "b": 3.803, "c": 4.505}, "sites": [["Ge", "4c", 0.1226, 0.25, 0.1195], ["Se", "4c", 0.3525, 0.25, 0.9948]], "relaxed_in": "HSE06+D3", "starting_structure": "a measured one from the Crystallography Open Database"}, "notes_on_the_results": {"notes": ["Our DFT code calculated the response to a field and the vibrations at Γ by perturbation theory in HSE06+D3, for the relaxed crystal. The force constants come from a coarser k-mesh than usual, and are corrected by the change that r²SCAN shows between the two. The field's k-mesh was a little too coarse. So the response is corrected by two thirds of the change that r²SCAN shows from that mesh to a converged one, since HSE06's electronic permittivity changed by about that share in our tests. Uncorrected, its mean is 12.65.", "Electronic permittivity ε∞, with the ions held: 12.51 along a, 13.66 along b and 12.48 along c, with a mean of 12.88. Well below the gap and above the vibrations, the mean gives a refractive index of 3.589, and the birefringence is 0.163. Light that passes straight through the layers has indices of 3.532 and 3.696, which differ by 0.163.", "Born charges in e, as means over directions: Ge +2.80 (principal values +2.21, +3.06 and +3.13), Se −2.80 (principal values −3.44, −3.13 and −1.83).", "Static permittivity, with the ions free and the cell held: 19.2 along a, 23.7 along b and 18.5 along c, with a mean of 20.5. For a field straight across the layers it is 19.2. Of the 7.60 that the ions add to the mean, 3.35 comes from the vibration at 165 cm⁻¹ (kinetic energy 52% Ge and 48% Se), 1.66 from that at 188 cm⁻¹ (50% Se and 50% Ge) and 1.36 from that at 202 cm⁻¹ (53% Ge and 47% Se). The lowest vibration that adds 0.1 or more is at 83 cm⁻¹ (53% Se and 47% Ge), and adds 0.39. The polar vibrations' mean frequency, weighted by what each adds and taken over inverse squares, is 155 cm⁻¹.", "Optical vibrations at Γ, without the longitudinal shift, run from 38 to 239 cm⁻¹, and number 21. The lowest one's kinetic energy is 50% Ge and 50% Se, and the highest one's 50% Ge and 50% Se. With the field that a long polar wave brings, the polar vibrations reach 236 cm⁻¹ at most, so the highest frequency is still the 239 of one that isn't polar."], "on_the_method": {"caveats": ["D3's coefficients change steeply with this crystal's size, which may have given it a false cell, energy, modulus or magnetic order."]}}, "run_times": {"this_calculation": ["Our DFT code, HSE06+D3 DFPT Γ-point phonons with their ground state (8 atoms, 36 k-points): 4.7 min on 16 vCPUs (AMD EPYC).", "Our DFT code, r²SCAN DFPT Γ-point phonons with their ground state (8 atoms, 36 k-points): 3.5 min on 4 vCPUs (Intel Xeon).", "Our DFT code, r²SCAN DFPT Γ-point phonons with their ground state (8 atoms, 120 k-points): 61 s on 16 vCPUs (AMD EPYC).", "Our DFT code, HSE06 single point (8 atoms, 40 k-points): 26 s on 16 vCPUs (AMD EPYC).", "Our DFT code, HSE06 DFPT permittivity and Born charges with their ground state (8 atoms, 40 k-points): 10 min on 16 vCPUs (Intel Xeon).", "Our DFT code, HSE06 DFPT permittivity and Born charges with their ground state (8 atoms, 216 k-points): 20 min on 32 vCPUs (AMD EPYC).", "Our DFT code, r²SCAN DFPT permittivity and Born charges with their ground state (8 atoms, 40 k-points): 2.9 min on 4 vCPUs (Intel Xeon).", "Our DFT code, r²SCAN DFPT permittivity and Born charges with their ground state, 2 runs (8 atoms): 4.0 min (216 k-points) and 4.2 min (120 k-points, 288-point k-mesh for the field's response in a reduced basis, 1,440-point k-mesh for the sum of the electric susceptibility) on 16 vCPUs (Intel Xeon).", "Together these used 17 vCPU-hours."]}}